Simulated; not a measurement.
{"formula": "BiScTe3", "space_group": "R3m", "property": "electronic permittivity and Born charges", "method": {"name": "HSE06 perturbation theory, with the ions held, on the structure from r²SCAN+rVV10", "program": "dft", "known_error": "In our tests of HSE06 on 19 crystals without moments, the electronic permittivity was typically 2% from the measured one, and at worst 35% too low."}, "notes": ["Those differ slightly, which adds to the error of any difference between the runs, and can by itself fail a check.", "The indices and the reflectance, at normal incidence, hold well below the gap and above the vibrations, and the polarisability is by Clausius and Mossotti's relation. A single permittivity is a mean over directions, and the single index and the reflectance follow from the mean electronic permittivity. The principal indices are listed lowest first, and the birefringence is their spread.", "Tensors have x along a and y in the plane of a and b, and a Born tensor is that of the atom at its site's listed position, with a row for each direction of the field. An element's sites are numbered in the structure's order.", "The structure's stability wasn't tested in HSE06.", "The remaining notes are on the crystal's structure and ground state.", "Without spin–orbit coupling, the gap in r²SCAN+rVV10 of a compound of Pb, Bi or Po can be far wider than the real one, as it is in PbTe and Bi₂Te₃.", "With spin–orbit coupling a gap in r²SCAN+rVV10 is usually too narrow, so it needn't be nearer the real one than the gap without."], "caution": "Some of these results are doubtful; see the notes after them.", "structure": {"cell": {"a": 4.248, "c": 30.965}, "sites": [["Bi", "3a", 0, 0, 0], ["Sc", "3a", 0, 0, 0.2038], ["Te", "3a", 0, 0, 0.3895], ["Te", "3a", 0, 0, 0.5946], ["Te", "3a", 0, 0, 0.8221]], "relaxed_in": "r²SCAN+rVV10", "starting_structure": "a calculated one, made by putting other elements into a structure from the Materials Project or the Crystallography Open Database and relaxing it with the learned potential PET-OMat"}, "values": {"electronic_permittivity": 13.8, "refractive_index": 3.72, "principal_refractive_indices": [3.378, 3.88, 3.88], "birefringence": 0.502, "reflectance_below_the_gap": 0.332, "electronic_polarisability_Å3_per_formula_unit": 31.2, "electronic_permittivity_tensor": [[15.1, 0, 0], [0, 15.1, 0], [0, 0, 11.4]], "born_charges_e": [{"site": "Bi", "mean": 4.47, "tensor": [[5.62, 0, 0], [0, 5.62, 0], [0, 0, 2.15]]}, {"site": "Sc", "mean": 3.82, "tensor": [[4.57, 0, 0], [0, 4.57, 0], [0, 0, 2.33]]}, {"site": "Te1", "mean": -1.71, "tensor": [[-2.91, 0, 0], [0, -2.91, 0], [0, 0, 0.67]]}, {"site": "Te2", "mean": -3.74, "tensor": [[-4.19, 0, 0], [0, -4.19, 0], [0, 0, -2.82]]}, {"site": "Te3", "mean": -2.84, "tensor": [[-3.1, 0, 0], [0, -3.1, 0], [0, 0, -2.33]]}]}, "ground_state": {"method": "r²SCAN+rVV10", "program": "dft", "energy_above_hull_meV_per_atom": 23, "magnetic_order": "none"}, "notes_on_the_results": {"notes": ["Where the gap without exact exchange is narrow or closed, as it is here, HSE06's electronic permittivity can be far off. In our test on PbS, as HSE06 relaxed it, it was 24% too low.", "Spin–orbit coupling closes the gap in r²SCAN+rVV10, so these values, which leave it out, may be far off."]}, "run_times": {"this_property": ["HSE06 single point (5 atoms, 50 k-points): 20 s on 16 vCPUs (AMD EPYC).", "HSE06 DFPT permittivity and Born charges with their ground state (5 atoms, 50 k-points): 7.3 min on 16 vCPUs (AMD EPYC).", "HSE06 DFPT permittivity and Born charges with their ground state (5 atoms, 256 k-points, 256-point k-mesh for the field's response in a reduced basis, 3,200-point k-mesh for the sum of the electric susceptibility, 3×3×3 k-mesh for the exact exchange in that response): 29 min on 32 vCPUs (Intel Xeon).", "r²SCAN DFPT permittivity and Born charges with their ground state (5 atoms, 50 k-points): 59 s on 4 vCPUs (AMD EPYC).", "r²SCAN DFPT permittivity and Born charges with their ground state (5 atoms, 169 k-points, further k-points of its own for the field's response): 39 s on 16 vCPUs (AMD EPYC).", "Together these used 18 vCPU-hours."]}}